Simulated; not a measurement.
{"formula": "Nb3Ni6Al2", "space_group": "Im-3m", "property": "orbital make-up of the electronic states", "method": {"name": "r²SCAN, with Löwdin's projections of the states", "program": "our DFT code", "known_error": "In our tests on 61 crystals, our DFT code and VASP agreed within 0.05 eV on a centre and 1 point on a share nine times in ten, but another choice of orbitals often changes a share by 10 to 60% of itself, and typically moves a centre by 0.1 eV, or by 0.3 for an early metal's d and 0.7 for a metal's p."}, "notes": ["Our DFT code projects the states on free atoms' orbitals, made orthogonal by Löwdin's method, and our own script averages over energy, so counts and shares are approximate.", "A shell's centre is the mean energy of the middle 80% of its filled states, over all its element's atoms, and its marks are the means around their 10% and 90% points. Its count includes its share of the bonds, so a formally empty shell has one too.", "Energies are from the Fermi level, and states are counted down to −12 eV, or −17 for Nb 4d and Al 3p. A shell may have gaps between its marks, so its centre is a mean and needn't be a level. Weight in a distant band can pull a mark far out, and the centre too.", "Densities of states are of both spins, and are converged to about 5%, except beside narrow peaks and in dips. Those at the Fermi level are averaged over about 0.1 eV, so beside a steep edge they take in its tail.", "The rest of the states lies in shells that aren't named, such as most elements' outer s, or in no orbital, as between the atoms. Most metals' empty p shells aren't projected on, so their neighbours' counts and shares take in part of that weight."], "structure": {"cell": {"a": 8.296}, "sites": [["Nb", "12e", 0.2616, 0, 0], ["Ni", "24h", 0, 0.3458, 0.3458], ["Al", "8c", 0.25, 0.25, 0.25]], "relaxed_in": "r²SCAN", "starting_structure": "a calculated one from the Alexandria database"}, "values": {"filled_shells": {"Nb 4d": {"electrons_per_atom": 4.3, "centre_eV": -2.39, "lower_mark_eV": -5.1, "upper_mark_eV": -0.5}, "Ni 3d": {"electrons_per_atom": 8.8, "centre_eV": -2.5, "lower_mark_eV": -4.1, "upper_mark_eV": -1.0}, "Al 3p": {"electrons_per_atom": 2.5, "centre_eV": -3.74, "lower_mark_eV": -6.4, "upper_mark_eV": -1.0}}, "states_at_the_fermi_level_per_eV_per_atom": 0.82, "mean_states_per_eV_per_atom_in_ranges_from_the_fermi_level": {"−1.5 to 0 eV": 0.99, "−0.3 to 0 eV": 0.64, "0 to 0.3 eV": 1.03, "0 to 1.5 eV": 0.73}, "shares_at_the_fermi_level_percent": {"Ni 3d": 46, "Nb 4d": 40, "Al 3p": 7, "the rest": 7}, "states_at_the_fermi_level_per_eV_per_atom_of_its_element": {"Nb 4d": 1.21, "Ni 3d": 0.69, "Al 3p": 0.31}}, "ground_state": {"method": "r²SCAN", "program": "our DFT code", "energy_above_hull_meV_per_atom": 44, "magnetic_order": "none"}, "notes_on_the_results": {"notes": ["Within 1.5 eV of the Fermi level the density of states, per eV and atom and averaged over about 0.1 eV, is highest (2.03) at the lower end of that range. Within 1.5 eV of the Fermi level it is lowest (0.45) at +1.10 eV."]}, "run_times": {"this_property": ["Our DFT code, r²SCAN single point with density of states (22 atoms, 6×6×6 k-mesh, 11×11×11 k-mesh for the density of states): 28 s on 16 vCPUs (Intel Xeon)."]}}